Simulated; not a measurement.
{"material": "amorphous SiO₂/largely crystalline HfO₂ with an oxide layer of Ra", "family": "dipole layers between amorphous silica and largely crystalline hafnia", "design": {"dopant": "Ra", "codopant": null, "share": 50}, "added_cations_1e14_per_cm2": {"Ra": 7.26}, "method": "Learned potentials made this structure. NEP89 quenched the two films, and PET-MAD relaxed them, and then, with every mass set to 25 u, melted the middle of the stack at 5000 K, held it at 3200 K for 4.5 ps, cooled it to 1400 K in 9 ps and then to 100 K, and relaxed it. r²SCAN at 500 eV (PAW, Γ point, dipole correction) then relaxed it for up to 12 steps, towards 0.12 eV/Å. Atoms tagged 0 stayed where the potentials put them, and those tagged 2 moved as one body. The undoped stacks' and crystalline oxides' values were calculated beforehand in the DFT code, with the same PAW files. A threshold shift is the vacuum step of a blank, which is the same stack with a layer of HfO₂, less this stack's.", "check_against_measurements": "This method missed its check: for six elements, differences between mean shifts were 0.32 V off, where 0.25 was allowed and predicting no change gives 0.44. That supports a large change's direction, and not its size. The other quantities are unchecked. No measured shift was compared for Ra.", "limits": "There is no silicon channel, gate metal or fixed charge, and the layer was put at the interface by hand. The potentials have no explicit long-range electrostatics. PET-MAD's energies favour large dipoles more than r²SCAN's do, so it probably exaggerates differences between layers. The slab's free faces can set its gap. The melt's height is fixed by an assumed volume for each oxide, which the added thickness mostly repeats.", "note": "This is one small glass. Its step scatters from glass to glass by 0.6 to 1.2 V, depending on the layer, so only the mean of many is a prediction. A state's shares are as the DFT code divides it among the atoms, and another division would give other shares.", "zero_of_the_shifts": "The blank only adds HfO₂ to HfO₂, which should shift nothing, yet its vacuum step lies 0.26 ± 0.05 V from that of the stack with no layer, for an unknown cause. So the zero of these shifts is unsure by about that much, and those from the blank were mostly more negative than the measured ones.", "threshold_shift_of_all_cells_V": {"mean": -1.057, "standard_error": 0.083, "cells": 127, "mean_from_the_stack_with_no_layer": -0.793}, "r2SCAN": {"vacuum_step_hafnia_less_silica_eV": -0.771, "slab_gap_eV": 3.619, "highest_filled_state_shares": {"Si": 0.0, "O": 0.94, "Hf": 0.05, "Ra": 0.01}, "lowest_empty_state_shares": {"Si": 0.04, "O": 0.58, "Hf": 0.05, "Ra": 0.33}, "threshold_shift_V": -1.251, "largest_force_left_eV_per_angstrom": 0.084, "dopants": {"Ra": {"effective_coordination_number": 5.31, "oxygen_bond_angstrom": 2.738, "share_of_its_oxygens_on_Si": 0.26, "share_of_its_oxygens_on_Hf": 0.77}}, "Si_O_Si_bridges": 45, "oxygens_on_one_Si": 6, "O_O_bonds": 0}, "structure_from_the_learned_potentials": {"cell_angstrom": [10.5, 10.5, 30.0], "elements": "Si O Si O Si O Si Si O O O Si O Si O O O Si O O O O Si O Si O O O O Si O O O O O O Si Si Si Si Si O O O O O Si O O O O O O O O O Si O O O Si Si O O O Si O Si O O Si Si O O Hf Hf O O Hf O Hf O O O O Hf Hf O Hf O Hf O O Hf O O O O O Hf O Hf O O O O Hf O O O O Hf O O Hf O O Hf Hf O O Hf O Hf Hf O Hf O O O Hf O O O Hf O O O O O O Hf Hf O O O O Ra Ra O O Ra Ra Ra O O Ra Ra Ra O", "tags": "0101000011111101111111011001100100101110100001111000001000010100110100101212211221211221122211122111212111112212111122111222121212212212221212221111111111111111", "positions_angstrom": [[3.743, 9.258, 7.244], [4.266, 3.837, 10.857], [0.996, 9.025, 6.403], [3.876, 4.761, 13.377], [5.669, 6.847, 7.41], [3.729, 0.395, 7.458], [1.188, 6.043, 6.084], [9.689, 3.949, 5.852], [9.464, 8.738, 12.252], [5.851, 8.488, 17.266], [7.332, 4.334, 12.345], [8.729, 1.411, 9.29], [1.245, 7.608, 10.164], [0.562, 3.572, 11.107], [6.398, 7.084, 8.836], [8.671, 6.348, 13.348], [3.015, 6.162, 11.307], [7.28, 5.971, 12.606], [0.229, 4.622, 9.926], [9.202, 0.332, 10.424], [6.116, 6.641, 13.509], [2.012, 0.968, 12.564], [3.985, 4.706, 6.205], [9.832, 3.511, 12.204], [6.508, 0.886, 12.08], [5.349, 4.508, 5.279], [6.988, 3.467, 7.113], [8.482, 2.789, 10.181], [3.448, 1.338, 10.412], [10.188, 5.199, 8.518], [9.614, 4.097, 7.479], [7.75, 1.838, 12.62], [8.946, 6.193, 8.802], [3.477, 3.138, 6.443], [1.841, 3.988, 11.982], [4.702, 2.614, 8.525], [3.319, 4.662, 11.905], [9.875, 7.427, 13.213], [4.593, 2.417, 10.13], [4.295, 1.884, 7.14], [8.314, 3.13, 11.775], [2.595, 9.152, 6.095], [4.532, 5.652, 7.455], [8.241, 4.316, 5.147], [0.747, 9.041, 8.014], [0.896, 2.138, 10.445], [1.757, 7.173, 11.636], [8.424, 8.489, 9.802], [0.487, 6.511, 12.414], [8.18, 1.117, 6.108], [0.695, 7.567, 5.736], [9.844, 1.242, 8.118], [0.072, 10.287, 5.915], [0.232, 5.026, 5.266], [1.636, 10.117, 10.255], [2.716, 5.594, 5.68], [6.854, 4.629, 5.961], [5.634, 1.477, 6.328], [7.288, 1.22, 8.519], [5.922, 1.777, 10.84], [9.772, 1.103, 6.466], [8.636, 9.47, 11.051], [5.046, 8.304, 6.908], [3.22, 8.6, 8.637], [7.336, 6.567, 11.094], [7.819, 7.01, 9.596], [6.85, 6.189, 6.471], [1.712, 8.862, 9.267], [0.929, 5.877, 7.694], [10.278, 2.436, 5.668], [1.964, 1.019, 10.994], [7.044, 1.832, 7.023], [7.27, 1.122, 20.676], [3.075, 2.963, 22.841], [5.38, 4.494, 18.028], [1.826, 6.455, 24.427], [5.929, 4.71, 24.851], [6.199, 3.455, 16.567], [3.756, 9.421, 17.207], [0.68, 4.706, 24.853], [1.827, 2.957, 24.427], [0.645, 2.236, 18.174], [8.324, 2.957, 22.841], [5.97, 3.043, 19.263], [9.448, 8.145, 21.236], [9.738, 8.205, 23.323], [7.076, 2.958, 24.427], [2.317, 8.316, 12.599], [3.094, 3.178, 20.583], [0.682, 8.206, 24.847], [4.489, 8.209, 23.323], [5.604, 9.959, 23.037], [7.646, 4.627, 21.065], [2.617, 1.996, 17.449], [9.524, 5.982, 19.528], [0.682, 1.208, 24.85], [8.323, 6.461, 22.84], [10.022, 0.878, 21.041], [7.509, 6.522, 16.107], [5.312, 7.912, 19.277], [3.123, 4.711, 24.799], [5.704, 7.172, 15.694], [0.352, 6.454, 23.037], [4.669, 5.738, 16.461], [6.22, 6.092, 19.129], [4.34, 8.312, 21.086], [3.512, 10.224, 20.652], [3.476, 7.725, 18.38], [0.354, 2.958, 23.037], [3.073, 9.957, 22.839], [1.36, 4.114, 20.293], [9.739, 4.706, 23.324], [0.216, 5.227, 17.135], [1.907, 10.393, 17.39], [0.58, 0.512, 19.363], [9.324, 10.087, 18.841], [8.374, 1.211, 24.799], [1.825, 9.956, 24.424], [8.452, 9.985, 20.73], [3.921, 8.453, 15.435], [3.523, 3.638, 18.464], [9.739, 1.208, 23.323], [5.931, 1.208, 24.852], [7.075, 6.458, 24.426], [6.561, 2.992, 21.104], [3.124, 8.208, 24.797], [8.033, 6.526, 20.668], [3.123, 1.21, 24.792], [1.699, 9.531, 20.143], [8.37, 4.709, 24.795], [4.489, 4.709, 23.324], [8.671, 3.406, 18.091], [8.374, 8.208, 24.799], [8.323, 9.959, 22.842], [10.32, 4.135, 18.717], [5.603, 2.958, 23.038], [3.074, 6.458, 22.84], [5.932, 8.211, 24.85], [4.706, 9.989, 19.05], [0.35, 9.957, 23.037], [4.241, 0.899, 16.746], [4.491, 1.208, 23.321], [7.077, 9.958, 24.428], [5.602, 6.46, 23.036], [7.167, 8.41, 20.089], [10.368, 7.901, 14.65], [2.528, 1.394, 19.686], [8.591, 4.197, 15.643], [9.35, 7.753, 17.328], [4.461, 1.452, 21.273], [2.378, 2.901, 15.767], [6.892, 1.121, 17.945], [1.777, 6.899, 20.442], [1.548, 10.037, 14.461], [7.18, 9.938, 11.627], [4.586, 4.372, 21.196], [2.218, 5.619, 15.407], [4.687, 2.564, 14.512], [4.765, 8.538, 11.888], [5.394, 0.435, 13.099]]}, "structure_after_r2SCAN": {"cell_angstrom": [10.5, 10.5, 30.0], "elements": "Si O Si O Si O Si Si O O O Si O Si O O O Si O O O O Si O Si O O O O Si O O O O O O Si Si Si Si Si O O O O O Si O O O O O O O O O Si O O O Si Si O O O Si O Si O O Si Si O O Hf Hf O O Hf O Hf O O O O Hf Hf O Hf O Hf O O Hf O O O O O Hf O Hf O O O O Hf O O O O Hf O O Hf O O Hf Hf O O Hf O Hf Hf O Hf O O O Hf O O O Hf O O O O O O Hf Hf O O O O Ra Ra O O Ra Ra Ra O O Ra Ra Ra O", "tags": "0101000011111101111111011001100100101110100001111000001000010100110100101212211221211221122211122111212111112212111122111222121212212212221212221111111111111111", "positions_angstrom": [[3.743, 9.258, 7.244], [4.315, 3.919, 10.8], [0.996, 9.025, 6.403], [3.922, 4.744, 13.352], [5.669, 6.847, 7.41], [3.729, 0.395, 7.458], [1.188, 6.043, 6.084], [9.689, 3.949, 5.852], [9.426, 8.706, 12.226], [6.285, 7.818, 17.046], [7.459, 4.21, 12.285], [8.739, 1.381, 9.283], [1.28, 7.641, 10.172], [0.635, 3.581, 11.055], [6.398, 7.084, 8.836], [8.866, 6.231, 13.225], [3.148, 6.286, 11.362], [7.47, 5.82, 12.55], [0.194, 4.666, 9.939], [9.218, 0.31, 10.411], [6.311, 6.346, 13.517], [1.771, 1.096, 12.5], [3.985, 4.706, 6.205], [9.937, 3.38, 12.174], [6.544, 0.845, 12.015], [5.349, 4.508, 5.279], [6.988, 3.467, 7.113], [8.53, 2.772, 10.13], [3.475, 1.393, 10.489], [10.188, 5.199, 8.518], [9.614, 4.097, 7.479], [7.858, 1.713, 12.552], [8.946, 6.193, 8.802], [3.477, 3.138, 6.443], [1.895, 4.086, 11.886], [4.702, 2.614, 8.525], [3.38, 4.739, 11.872], [9.95, 7.436, 13.2], [4.611, 2.457, 10.149], [4.295, 1.884, 7.14], [8.419, 3.018, 11.733], [2.595, 9.152, 6.095], [4.532, 5.652, 7.455], [8.241, 4.316, 5.147], [0.747, 9.041, 8.014], [0.98, 2.226, 10.262], [1.89, 7.314, 11.644], [8.437, 8.47, 9.752], [0.692, 6.631, 12.499], [8.18, 1.117, 6.108], [0.695, 7.567, 5.736], [9.844, 1.242, 8.118], [0.072, 10.287, 5.915], [0.232, 5.026, 5.266], [1.622, 10.208, 10.147], [2.716, 5.594, 5.68], [6.854, 4.629, 5.961], [5.634, 1.477, 6.328], [7.288, 1.22, 8.519], [5.954, 1.831, 10.851], [9.772, 1.103, 6.466], [8.624, 9.439, 11.011], [5.046, 8.304, 6.908], [3.22, 8.6, 8.637], [7.372, 6.511, 11.083], [7.815, 6.998, 9.596], [6.85, 6.189, 6.471], [1.729, 8.892, 9.272], [0.929, 5.877, 7.694], [10.278, 2.436, 5.668], [1.944, 1.072, 10.943], [7.044, 1.832, 7.023], [7.68, 0.345, 20.432], [3.504, 2.19, 22.626], [5.802, 3.761, 17.84], [2.256, 5.682, 24.213], [6.359, 3.936, 24.637], [6.567, 2.741, 16.375], [4.078, 8.802, 16.994], [1.109, 3.933, 24.639], [2.256, 2.184, 24.213], [1.02, 1.532, 18.083], [8.754, 2.184, 22.627], [6.308, 2.257, 19.034], [9.848, 7.389, 21.041], [10.168, 7.432, 23.109], [7.506, 2.185, 24.213], [2.41, 8.57, 12.456], [3.459, 2.484, 20.379], [1.112, 7.433, 24.633], [4.918, 7.436, 23.108], [6.033, 9.186, 22.823], [7.971, 3.853, 20.852], [2.983, 1.334, 17.322], [9.881, 5.21, 19.397], [1.111, 0.435, 24.636], [8.753, 5.687, 22.626], [10.422, 0.114, 20.87], [7.691, 5.605, 15.908], [5.682, 7.222, 19.045], [3.552, 3.938, 24.585], [5.958, 6.412, 15.605], [0.782, 5.681, 22.823], [4.899, 4.94, 16.321], [6.601, 5.388, 18.928], [4.753, 7.575, 20.866], [3.921, 9.495, 20.456], [3.855, 7.036, 18.109], [0.784, 2.185, 22.823], [3.502, 9.184, 22.625], [1.76, 3.448, 20.132], [10.169, 3.932, 23.11], [0.452, 4.524, 16.957], [2.244, 9.716, 17.254], [0.97, -0.227, 19.174], [9.737, 9.337, 18.637], [8.803, 0.438, 24.584], [2.255, 9.183, 24.21], [8.853, 9.223, 20.5], [4.246, 7.792, 15.242], [3.909, 2.942, 18.288], [10.169, 0.435, 23.109], [6.36, 0.434, 24.638], [7.504, 5.685, 24.212], [6.921, 2.18, 20.852], [3.553, 7.435, 24.583], [8.376, 5.755, 20.478], [3.552, 0.436, 24.578], [2.114, 8.822, 19.975], [8.8, 3.936, 24.581], [4.918, 3.936, 23.11], [9.024, 2.635, 17.896], [8.804, 7.435, 24.585], [8.752, 9.186, 22.628], [10.631, 3.414, 18.526], [6.032, 2.185, 22.824], [3.503, 5.685, 22.626], [6.361, 7.437, 24.636], [5.078, 9.275, 18.828], [0.78, 9.184, 22.823], [4.559, 0.252, 16.55], [4.92, 0.435, 23.107], [7.506, 9.185, 24.214], [6.032, 5.687, 22.822], [7.571, 7.67, 19.846], [10.295, 7.952, 14.66], [2.925, 0.688, 19.556], [8.94, 3.43, 15.405], [9.403, 7.023, 17.184], [4.916, 0.691, 21.078], [2.511, 2.176, 15.675], [7.249, 0.377, 17.622], [2.071, 6.2, 20.257], [1.479, 10.131, 14.45], [7.128, 9.897, 11.481], [5.001, 3.604, 21.004], [2.43, 5.382, 15.478], [4.782, 2.497, 14.446], [4.936, 8.378, 12.485], [5.51, 0.42, 13.115]]}, "run_times": ["melt and quench of 2 cells with the learned potential PET-MAD, 64 runs (160 atoms): 1,939 to 7,159 s each on 4 vCPUs (AMD EPYC, Intel Xeon).", "r²SCAN relaxation, 127 runs (160 atoms): 325 to 2,593 s each on 16 vCPUs (AMD EPYC, Intel Xeon).", "HSE06 single point, 4 runs (160 atoms): 514 to 801 s each on 16 vCPUs (AMD EPYC, Intel Xeon)."]}